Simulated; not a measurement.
{"formula": "Mg2In2Se4S", "space_group": "P-3m1", "property": "lattice thermal conductivity", "of": {"temperature_K": 600}, "method": {"name": "the phonons' Boltzmann equation with three-phonon, four-phonon and isotope scattering, and wave-like tunnelling between branches, on forces from r²SCAN+rVV10", "program": "The DFT code, phono3py 4.13 and FourPhonon 1.3, with our own scripts for the force constants", "known_error": "In our tests near 300 K, some in PBEsol, crystals that were too anharmonic for this method or had imaginary modes came out at 0.3 to 4 times the measured value."}, "notes": ["The crystal is taken as perfectly ordered, and any mixing of its elements on one kind of site, as in a solid solution, would usually lower the conductivity, and greatly if their masses differ widely.", "An element's sites are numbered in the order in which the structure lists them.", "Wavevectors q are in the reciprocal axes of the conventional cell.", "The remaining notes are on the crystal's structure and ground state.", "The gap in r²SCAN+rVV10 is typically 20 to 30% too narrow, by our tests."], "caution": "Some of these results are doubtful; see the notes after them.", "values": {"conductivity_W_per_m_K": null}, "structure": {"cell": {"a": 3.977, "c": 16.321}, "sites": [["Mg", "2d", "1/3", "2/3", 0.0901], ["In", "2d", "1/3", "2/3", 0.6745], ["Se", "2d", "1/3", "2/3", 0.403], ["Se", "2d", "1/3", "2/3", 0.8271], ["S", "1a", 0, 0, 0]], "relaxed_in": "r²SCAN+rVV10", "starting_structure": "a calculated one, made by putting other elements into a structure from the Materials Project or the Crystallography Open Database and relaxing it with the learned potential PET-OMat"}, "ground_state": {"method": "r²SCAN+rVV10", "program": "dft", "energy_above_hull_meV_per_atom": 38, "magnetic_order": "none"}, "notes_on_the_results": {"notes": ["The conductivity isn't settled, since at 600 K the calculated widths of its phonons are on average 13.1% of their frequencies, and we trust this perturbation theory only up to 8%. The fitted force constants give no imaginary phonon.", "The solution itself came to 1.29 W/(m K), as a mean over directions. That and the figures below may be far off, and count as no values. In our tests, crystals that were too anharmonic mostly came out at 0.4 to 0.9 times their measured conductivities, but CuI at 4 times. The force constants were fitted to the forces in 100 randomly displaced supercells, with Born charges found by perturbation theory with r²SCAN.", "By direction, the solution came to 1.65 W/(m K) in the plane of a and b, and 0.57 along c. The lowest isn't settled, since much of it is tunnelling between modes, which this method overestimates across weakly bound layers or chains.", "The heat capacity is 1.64 MJ/(m³ K). In displacements as large as classical thermal motion's, the cubic forces are 29% of the harmonic ones. The strongest bonds set that figure, which says little of a loosely held atom. Over all the modes, most of which carry little heat, the phonons' widths are on average 13.1% of their frequencies. Four-phonon collisions make 28% of the scattering of those that carry the heat.", "Half of the heat is carried by phonons below 45 cm⁻¹, and nine tenths below 81, in a spectrum that reaches 322. Half is carried by free paths of over 10 nm, in modes that hold 2.0% of the heat capacity. Half is carried by phonons that are faster than 1.8 km/s, and half by those that live longer than 5.8 ps. These medians follow whichever modes still carry the heat, so more scattering can raise them.", "By frequency, in steps of 20 cm⁻¹ from zero, the shares of the heat are 14, 28, 26, 22, 4 and 1%, with 5% above 120. By branch, counted from the lowest at each wavevector, the first 6 carry 11, 18, 22, 13, 7 and 8%, and the other 21 together 20%.", "These are the 8 modes with the largest shares of the heat on this mesh of 867 wavevectors, each with its number of equivalent wavevectors, its frequency, speed and lifetime, and their joint share: branch 3 at q = (1/17, 0, 0), ×6, 24 cm⁻¹, 4.0 km/s, 12 ps, 3.6%; branch 1 at q = (1/17, 0, 0), ×6, 9 cm⁻¹, 1.8 km/s, 53 ps, 3.4%; branch 2 at q = (1/17, 0, 0), ×6, 12 cm⁻¹, 2.1 km/s, 28 ps, 2.5%; branch 2 at q = (0, 1/17, 1/3), ×6, 19 cm⁻¹, 1.8 km/s, 27 ps, 1.9%; branch 2 at q = (1/17, 1/17, 1/3), ×12, 26 cm⁻¹, 2.3 km/s, 11 ps, 1.8%; branch 4 at q = (0, 1/17, 1/3), ×6, 27 cm⁻¹, 2.8 km/s, 10 ps, 1.7%; branch 2 at q = (1/17, 0, 1/3), ×6, 19 cm⁻¹, 1.9 km/s, 22 ps, 1.6%; branch 6 at q = (1/17, 1/17, 1/3), ×12, 44 cm⁻¹, 2.6 km/s, 7.1 ps, 1.5%. The modes nearest Γ also stand for the longer waves that the mesh misses, so their shares, and those of the lowest frequencies, depend on the mesh. The four-phonon rates are sampled at random, so the lifetime and share of a mode that is scattered mostly that way can be far off.", "It would be 40% higher without four-phonon scattering, the same with one isotope of each element, and 2% lower by relaxation times, which treat every collision as resisting the flow. Tunnelling between modes gives 18% of it, or 0.23 W/(m K), which is left out of the shares of the heat above. Our own correction for the longest sound waves, which phono3py's mesh samples poorly, gives 7% of the conductivity. In grains of 100 nm, whose walls scatter every phonon, it is 1.12 W/(m K), or 87% as much. That includes 0.23 W/(m K) of tunnelling, which was calculated again with the walls' scattering added to the modes' widths. Of the heat in those grains, tunnelling aside, half is carried below 50 cm⁻¹ and nine tenths below 86, and the lowest three branches carry 47%. Tunnelling isn't calculated again for the mean values without four-phonon scattering and with one isotope of each element, but is held at 0.23 W/(m K).", "By the fitted force constants, the lowest optical mode at Γ is 25 cm⁻¹, moving the atoms mostly perpendicular to c, with 61% of its kinetic energy on In and 39% on Se (38% on Se1); and the lowest mode of the waves that double the cell, at A, is 15 cm⁻¹, moving the atoms mostly perpendicular to c, with 54% of its kinetic energy on Se (35% on Se2 and 19% on Se1), 29% on In and 11% on Mg. Under 40 cm⁻¹ the fit can be off by tens of cm⁻¹, and can hide a weak instability. A mode can be low because its atoms are heavy, so these shares needn't show which atom is held most loosely.", "At 600 K its phonons are strongly damped. Heat then also shifts their frequencies, which is left out, and can change the value by a third or more.", "In its harmonic spectrum, by frozen waves, a mode at Γ or on the zone's boundary is too soft, beside the calculation's noise, to be sure of its frequency or that it's real."]}, "run_times": {"this_property": ["Drawing of randomly displaced supercells: 2 s on 4 vCPUs (AMD EPYC).", "r²SCAN+rVV10 single point, 84 runs: from 8 s (45 atoms, 4 k-points) to 35 s (45 atoms, 24 k-points) on 16 vCPUs (AMD EPYC), summing to 16 min.", "r²SCAN+rVV10 single point, 20 runs: from 17 s (27 atoms, 8 k-points) to 30 s (27 atoms, 9 k-points) on 4 vCPUs (AMD EPYC), summing to 7.7 min.", "r²SCAN DFPT permittivity and Born charges with their ground state (9 atoms, 144 k-points, further k-points of its own for the field's response): 34 s on 16 vCPUs (AMD EPYC).", "phono3py and FourPhonon, phonon Boltzmann transport with three-phonon scattering and randomly sampled four-phonon processes, after a fit of force constants to given forces (9 atoms, 867 three-phonon q-points): 3.0 min on 16 vCPUs (AMD EPYC).", "Together these used 5.7 vCPU-hours."]}}